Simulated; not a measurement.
{"formula": "LaSbSe", "space_group": "P4/nmm", "property": "Mössbauer parameters", "of": {"nucleus": "121Sb"}, "method": {"name": "r²SCAN+rVV10", "program": "dft", "known_error": "These runs use's own PAW data, which differ from the ground state's."}, "notes": ["The parameters are for atoms at rest. Velocities are for the γ ray of 37.13 keV. The coupling is eQVzz, for the ground level's tabulated quadrupole moment Q of −543 mb (Stone, IAEA, INDC(NDS)-0833, 2021).", "Spin–orbit coupling is left out, which can move the gradients at and beside Sb. In our tests it moved some heavy elements' by next to nothing, and Bi's in Bi₂Se₃ by over half."], "structure": {"origin_choice": 2, "cell": {"a": 4.251, "c": 9.255}, "sites": [["La", "2c", 0.25, 0.25, 0.2973], ["Sb", "2a", 0.75, 0.25, 0], ["Se", "2c", 0.25, 0.25, 0.6293]], "relaxed_in": "r²SCAN+rVV10", "starting_structure": "a guess, made by putting other elements into another crystal's structure, and relaxing or resizing it with learned potentials"}, "values": {"sites": {"Sb": {"isomer_shift_mm_per_s": -1.03, "quadrupole_coupling_mm_per_s": 20.16, "Vzz_1e21_V_per_m2": -46.0, "asymmetry": 0, "Vzz_axis": "along c"}}}, "ground_state": {"method": "r²SCAN+rVV10", "program": "dft", "energy_above_hull_meV_per_atom": 0, "magnetic_order": "none"}, "notes_on_the_results": {"notes": ["By Löwdin's projections in the DFT code, Sb's valence shell holds 1.66 s and 3.40 p electrons, of which the p orbital along the axis of Vzz holds 1.42 electrons, and the two across it 0.99 each on average. These counts move charge from anions to cations, so they compare only between sites with like neighbours, and to about 0.03 electron. In our tests such counts followed large changes of a gradient, but not always those of about 10%. In a few test crystals an s electron was worth about −19 mm/s of shift, and a p electron +1.", "The isomer shift is against InSb, from the density at the nucleus by a straight line that is fitted to the measured shifts of 16 sites. How well it ranks similar crystals hasn't been tested."]}, "run_times": {"this_property": ["r²SCAN+rVV10 single point with electric field gradients (6 atoms, 2,352 k-points): 52 s on 4 vCPUs (Intel Xeon).", "r²SCAN+rVV10 single point with electric field gradients on a coarser k-mesh as a check (6 atoms, 1,152 k-points): 27 s on 4 vCPUs (Intel Xeon).", "r²SCAN+rVV10 single point (6 atoms, 216 k-points): 10 s on 4 vCPUs (AMD EPYC).", "Together these used 5.9 vCPU-minutes."]}}